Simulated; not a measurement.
{"formula": "La3AsS2", "space_group": "Immm", "property": "plasma frequency and Fermi velocity", "method": {"name": "r²SCAN+rVV10", "program": "The DFT code and BoltzTraP2 26.3.1", "known_error": "In our tests on 28 metals, its plasma frequencies missed the measured ones by 13% in the median and were mostly too high, most of all in the magnets Fe and FeSn, at 1.7 and 2.6 times the measured."}, "notes": ["BoltzTraP2 interpolated the bands from 578 irreducible k-points. The sums over the Fermi surface are at 300 K, without spin–orbit coupling. The plasma frequency is Drude's, unscreened. All electrons are taken to have one mean free path λ, which isn't calculated. Correlations that make electrons heavier are left out."], "structure": {"cell": {"a": 4.231, "b": 5.976, "c": 12.645}, "sites": [["La", "2a", 0, 0, 0], ["La", "4i", 0, 0, 0.3315], ["As", "2d", 0.5, 0, 0.5], ["S", "4j", 0.5, 0, 0.1655]], "relaxed_in": "r²SCAN+rVV10", "starting_structure": "a calculated one from the Alexandria database"}, "values": {"plasma_frequency_eV": 4.71, "rms_fermi_velocity_1e5_m_per_s": 7.19, "resistivity_times_mean_free_path_1e-16_ohm_m2": 16.3, "lowest_plasma_frequency_eV": 4.53, "highest_plasma_frequency_eV": 4.93, "resistivity_times_mean_free_path_along_best_axis_1e-16_ohm_m2": 15.3, "resistivity_times_mean_free_path_along_worst_axis_1e-16_ohm_m2": 17.1}, "ground_state": {"method": "r²SCAN+rVV10", "program": "dft", "energy_above_hull_meV_per_atom": 0, "magnetic_order": "none"}, "notes_on_the_results": {"notes": ["The plasma frequency is 4.93 eV along b, 4.64 along a and 4.53 along c, with a root mean square of 4.71. On their own k-mesh, these sums have 0.44 states per eV and atom at the Fermi level.", "The resistivity times λ is 15.3 × 10⁻¹⁶ Ω m² along b, 16.6 along a and 17.1 along c, with a harmonic mean of 16.3."]}, "run_times": {"this_property": ["r²SCAN+rVV10 single point with band energies (6 atoms, 320 k-points, bands at 93 k-points): 24 s on 4 vCPUs (AMD EPYC).", "r²SCAN+rVV10 single point with band energies, 4 runs (6 atoms, 320 k-points): from 10 s (bands at 221 k-points) to 20 s (bands at 578 k-points) on 16 vCPUs (AMD EPYC), summing to 54 s.", "BoltzTraP2, band interpolation and Boltzmann transport, 3 runs (6 atoms, 3 bands): from 5 s (578 irreducible k-points) to 8 s (93 irreducible k-points) on 4 vCPUs (Intel Xeon), summing to 19 s.", "Together these used 17 vCPU-minutes."]}}